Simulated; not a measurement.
{"material": "amorphous Co₆₂P₂₄Y₈Si₆", "nominal_atomic_percent": {"Co": 62.0, "P": 24.0, "Si": 6.0, "Y": 8.0}, "how_its_cells_were_made": "The learned potential PET-OMat-S 1.0 cooled 4 melts of about 100 atoms (starting temperature 2000 to 2300 K) at 22 to 26 K/ps, with its pressure corrected to DFT's, to 45% of their starting temperature, and then to 300 K in a few ps. VASP, in r²SCAN at one k-point, with collinear spin from a ferromagnetic start, then relaxed each glass's atoms and volume at 0 K. So fast a quench leaves more disorder than a real glass has, and the composition may really crystallise or unmix.", "cell": "Number 4 of 4. One cell's values scatter about the glass's.", "atoms_in_the_cell": {"Co": 62, "P": 24, "Si": 6, "Y": 8}, "structure": {"method": "A learned potential's quench, relaxed in r²SCAN by VASP.", "cubic_cell_side_angstrom": 10.707, "positions_angstrom": {"Co": [[9.01, 0.11, 0.62], [9.93, 2.03, 2.47], [0.87, 8.9, 6.27], [5.05, 0.44, 10.2], [6.89, 7.05, 2.9], [4.4, 3.52, 6.11], [3.29, 6.6, 8.86], [9.5, 9.78, 7.01], [7.62, 1.96, 1.63], [2.92, 1.48, 1.01], [5.96, 5.09, 9.26], [5.31, 8.38, 4.46], [4.01, 1.76, 7.85], [6.51, 1.21, 8.26], [7.85, 9.75, 4.76], [9.58, 5.4, 3.03], [5.28, 5.65, 4.34], [7.77, 5.59, 4.75], [2.31, 3.85, 4.7], [10.64, 7.46, 2.16], [10.64, 6.93, 10.18], [2.04, 10.23, 4.51], [1.53, 8.57, 8.64], [9.04, 4.03, 1.05], [4.72, 8.28, 7.17], [1.66, 1.91, 7.63], [0.87, 3.18, 0.9], [6.72, 4.6, 2.49], [8.54, 6.58, 1.02], [1.46, 5.33, 2.59], [5.8, 6.34, 0.77], [6.87, 9.4, 6.97], [7.93, 1.66, 4.47], [4.13, 2.63, 3.49], [6.99, 4.8, 7.04], [2.6, 0.27, 9.48], [9.42, 3.9, 5.6], [8.9, 0.9, 8.75], [6.78, 7.12, 8.04], [5.21, 0.47, 2.17], [2.21, 4.78, 7.2], [3.96, 5.23, 1.97], [10.13, 7.38, 7.83], [3.59, 9.16, 2.71], [10.26, 9.02, 4.34], [8.42, 5.85, 9.15], [3.75, 4.01, 8.81], [2.57, 7.28, 6.69], [8.45, 8.84, 2.38], [7.93, 2.66, 6.92], [2.82, 10.3, 7.03], [6.48, 3.59, 4.94], [3.78, 8.96, 9.45], [10.05, 9.48, 9.41], [3.11, 7.08, 4.01], [1.78, 4.99, 10.08], [1.62, 1.96, 3.18], [0.41, 1.15, 9.83], [4.78, 5.78, 7.13], [2.8, 1.64, 5.51], [7.69, 3.11, 9.65], [8.59, 7.71, 6.0]], "P": [[7.11, 1.02, 10.39], [8.37, 8.51, 8.41], [3.44, 8.86, 5.41], [3.66, 10.05, 0.68], [9.6, 8.55, 0.58], [4.76, 7.22, 2.57], [1.19, 6.35, 8.38], [9.6, 2.15, 0.22], [1.49, 8.35, 3.4], [8.96, 5.7, 6.85], [7.32, 4.94, 0.23], [0.83, 3.42, 6.22], [0.67, 10.66, 7.97], [8.94, 7.32, 3.82], [4.01, 5.34, 10.51], [3.27, 0.63, 3.18], [2.68, 3.56, 2.16], [6.2, 2.28, 3.17], [6.44, 9.61, 3.07], [7.94, 0.56, 6.48], [0.03, 5.4, 0.98], [5.21, 7.27, 9.48], [3.36, 5.54, 5.44], [5.73, 3.23, 8.04]], "Si": [[8.48, 3.53, 3.44], [4.89, 10.37, 8.11], [6.39, 7.09, 5.84], [0.23, 3.68, 3.72], [2.26, 2.62, 9.77], [8.89, 0.18, 3.02]], "Y": [[10.54, 1.04, 5.33], [6.72, 9.02, 0.15], [0.83, 10.43, 1.68], [10.3, 3.8, 8.67], [5.29, 0.51, 5.29], [0.48, 6.23, 5.22], [2.49, 7.44, 0.82], [5.16, 2.97, 0.5]]}}, "density": {"method": "The volume that VASP's r²SCAN gave after the learned potential's quench.", "known_error": "Against 31 measured amorphous metals it was 3% high on average, and its root-mean-square error in a change was 9%.", "g_per_cm3": 7.14}}